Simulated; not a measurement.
{"formula": "ZnSe", "space_group": "P6_3mc", "property": "electric field gradients and quadrupole couplings", "method": {"name": "r²SCAN", "program": "dft", "known_error": "In our tests on 74 crystals, 83 quadrupole couplings of various elements lay typically 10% from the measured ones, and within 25% four times in five, though small ones can be far off."}, "notes": ["The gradients are for atoms at rest. Vzz is the tensor's principal value of largest size. A coupling is the size of eQVzz/h, for the isotope's tabulated quadrupole moment Q (Stone, IAEA, INDC(NDS)-0833, 2021). A site's number counts its element's sites in the structure's order.", "The remaining notes are on the crystal's structure and ground state.", "A crystal with this formula and space group has been made, but this one began from another, predicted structure, and needn't have the same arrangement of atoms.", "The gap in r²SCAN is typically 20 to 30% too narrow, by our tests."], "structure": {"cell": {"a": 4.005, "c": 19.65}, "sites": [["Zn", "2a", 0, 0, 0], ["Zn", "2b", "1/3", "2/3", 0.1669], ["Zn", "2b", "1/3", "2/3", 0.8333], ["Se", "2a", 0, 0, 0.1251], ["Se", "2b", "1/3", "2/3", 0.2917], ["Se", "2b", "1/3", "2/3", 0.9581]], "relaxed_in": "r²SCAN", "starting_structure": "a calculated one from the Alexandria database"}, "values": {"sites": {"Zn1": {"Vzz_1e21_V_per_m2": -0.039, "asymmetry": 0.0, "Vzz_axis": "along c (towards a neighbouring Se)", "isotope": "67Zn", "quadrupole_coupling_size_MHz": 0.114, "highest_NQR_line_MHz": 0.034}, "Zn2": {"Vzz_1e21_V_per_m2": 0.043, "asymmetry": 0.0, "Vzz_axis": "along c (towards a neighbouring Se)", "isotope": "67Zn", "quadrupole_coupling_size_MHz": 0.127, "highest_NQR_line_MHz": 0.038}, "Zn3": {"Vzz_1e21_V_per_m2": 0.029, "asymmetry": 0.0, "Vzz_axis": "along c (towards a neighbouring Se)", "isotope": "67Zn", "quadrupole_coupling_size_MHz": 0.084, "highest_NQR_line_MHz": 0.025}, "Se1": {"Vzz_1e21_V_per_m2": 0.45, "asymmetry": 0.0}, "Se2": {"Vzz_1e21_V_per_m2": 0.029, "asymmetry": 0.0}, "Se3": {"Vzz_1e21_V_per_m2": 0.182, "asymmetry": 0.0}}}, "ground_state": {"method": "r²SCAN", "program": "dft", "energy_above_hull_meV_per_atom": 0, "magnetic_order": "none"}, "run_times": {"this_property": ["r²SCAN single point with electric field gradients (12 atoms, 162 k-points): 18 s on 4 vCPUs (AMD EPYC)."]}}